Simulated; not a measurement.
{"formula": "YbZrSi2O7", "space_group": "C2", "property": "band gap", "method": {"name": "HSE06, without phonons or spin–orbit coupling, but for the values that name the coupling", "program": "dft", "known_error": "In our tests on two compounds of divalent ytterbium, HSE06's gap without spin–orbit coupling was 0.3 and 0.85 eV narrower than the measured one."}, "notes": ["The change that spin–orbit coupling makes to the gap is from HSE06 made self-consistent with it.", "HSE06 puts ytterbium's filled 4f levels too high, so a gap that starts from them is too narrow, and far too narrow with the coupling.", "Coordinates of k are in the reciprocal axes of the conventional cell.", "The remaining notes are on the crystal's structure and ground state.", "r²SCAN binds trivalent Yb too weakly, by about 0.6 eV for each Yb atom beyond its usual error, and divalent YbCl₂ by 0.4, in our tests against measurement.", "r²SCAN puts ytterbium's filled 4f states too high, so the real gap may be much wider than r²SCAN's.", "The ground state's two gaps alone don't show whether spin–orbit coupling has inverted the bands."], "values": {"band_gap_eV": 1.99, "gap_type": "direct", "valence_top_at": "zone-boundary point k = (0, 1, 0)", "conduction_bottom_at": "zone-boundary point k = (0, 1, 0)", "least_direct_gap_eV": 1.99, "band_gap_with_spin_orbit_eV": 1.45, "least_direct_gap_with_spin_orbit_eV": 1.45}, "structure": {"cell": {"a": 6.833, "b": 8.719, "c": 4.713, "beta": 101.42}, "sites": [["Yb", "2a", 0, 0, 0], ["Zr", "2a", 0, 0.6115, 0], ["Si", "4c", 0.2137, 0.2894, 0.4165], ["O", "2b", 0, 0.2404, 0.5], ["O", "4c", 0.124, 0.7949, 0.2832], ["O", "4c", 0.1961, 0.4492, 0.2348], ["O", "4c", 0.237, 0.6492, 0.7873]], "relaxed_in": "r²SCAN", "starting_structure": "a calculated one from the Alexandria database"}, "ground_state": {"method": "r²SCAN", "program": "dft", "energy_above_hull_meV_per_atom": 12, "band_gap_eV": 0.54, "band_gap_with_spin_orbit_eV": 0.26, "magnetic_order": "none"}, "run_times": {"this_property": ["HSE06 single point with band energies, 2 runs (11 atoms): 79 s (96 k-points, bands at 1 k-point) and 2.4 min (135 k-points, bands at 6 k-points) on 16 vCPUs (Intel Xeon).", "HSE06+SOC single point with band energies (11 atoms, 96 k-points, bands at 2 k-points): 13 min on 16 vCPUs (Intel Xeon).", "Together these used 4.4 vCPU-hours."]}}